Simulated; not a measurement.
{"formula": "C20H20CdN2O8", "space_group": "P-1", "property": "one free layer's structure and bands, and the energy to peel it off the crystal", "method": {"name": "r²SCAN+rVV10, with HSE06 for the gap that is marked so", "program": "dft", "known_error": "In our tests its exfoliation energies lay within the wide scatter of measurements for three crystals and 35% under the one measurement for a fourth, the gaps of 11 monolayers were on average a fifth narrower than tunnelling spectra give on a substrate (which itself narrows them), and the ionisation energies of three dichalcogenides were within 0.15 eV of the usual values on a substrate, so that with the narrow gaps their affinities came out 0.4 to 0.6 eV too large, while wide-gap BN's ionisation energy was 1.5 eV too small. Those tests were all without HSE06."}, "notes": ["The layers touch through hydrogen atoms and may be held by hydrogen bonds, which hold none of the crystals in our tests.", "Here k is in the reciprocal vectors of the layer's cell.", "The layer's values leave out spin–orbit coupling.", "The shortest contact between the crystal's layers is H–O.", "The layer was relaxed with about 14 Å of vacuum between its images, keeping its symmetry, and wasn't tested for distortions or unstable vibrations. Its cell is converged to about 0.3% by its stress, with any steps made between relaxations in fixed cells.", "The space group and the ground state are the bulk crystal's, as are the sizes of the errors in the later notes, though their warnings about the method hold for the layer too.", "The remaining notes are on the crystal's structure and ground state.", "The gap in r²SCAN+rVV10 is typically 20 to 30% too narrow, by our tests."], "caution": "Some of these results are doubtful; see the notes after them.", "structure": {"free_layer": {"layer_group_in_its_standard_setting": "p-1", "cell": {"a": 11.017, "b": 11.04, "gamma": 115.67}, "columns": ["element", "x", "y", "height_Å"], "atoms": [["N", 0.7994, 0.8034, -0.059], ["N", 0.2006, 0.1966, 0.059], ["H", 0.9296, 0.0021, -2.832], ["H", 0.0714, 0.0049, -2.523], ["H", 0.2483, 0.7487, -2.457], ["H", 0.0437, 0.6071, -2.234], ["H", 0.8304, 0.4086, -1.792], ["H", 0.3687, 0.8772, -1.475], ["H", 0.6816, 0.9001, -0.509], ["H", 0.3022, 0.5243, -0.507], ["H", 0.4672, 0.6948, -0.478], ["H", 0.0989, 0.3091, -0.432], ["H", 0.9011, 0.6909, 0.432], ["H", 0.5328, 0.3052, 0.478], ["H", 0.6978, 0.4757, 0.507], ["H", 0.3184, 0.0999, 0.509], ["H", 0.6313, 0.1228, 1.475], ["H", 0.1696, 0.5914, 1.792], ["H", 0.9563, 0.3928, 2.234], ["H", 0.7517, 0.2513, 2.457], ["H", 0.9286, 0.9951, 2.523], ["H", 0.0704, 0.998, 2.832], ["Cd", 0.0, 0.0, 0.0], ["C", 0.2637, 0.8026, -1.509], ["C", 0.1756, 0.8786, -1.476], ["C", 0.0262, 0.561, -1.255], ["C", 0.9054, 0.4493, -1.011], ["C", 0.6798, 0.8029, -0.301], ["C", 0.5602, 0.687, -0.285], ["C", 0.3125, 0.4338, -0.271], ["C", 0.1218, 0.6121, -0.239], ["C", 0.1974, 0.3134, -0.233], ["C", 0.5622, 0.5637, -0.004], ["C", 0.4378, 0.4363, 0.004], ["C", 0.8026, 0.6866, 0.233], ["C", 0.8782, 0.3879, 0.239], ["C", 0.6875, 0.5662, 0.271], ["C", 0.4398, 0.313, 0.285], ["C", 0.3202, 0.1971, 0.301], ["C", 0.0946, 0.5507, 1.011], ["C", 0.9738, 0.439, 1.255], ["C", 0.8245, 0.1214, 1.476], ["C", 0.7363, 0.1973, 1.509], ["O", 0.1689, 0.9329, -2.55], ["O", 0.0092, 0.0473, -2.299], ["O", 0.2464, 0.7174, -0.395], ["O", 0.1219, 0.8819, -0.37], ["O", 0.8781, 0.1181, 0.37], ["O", 0.7536, 0.2826, 0.395], ["O", 0.9908, 0.9527, 2.299], ["O", 0.8311, 0.0671, 2.55]], "relaxed_in": "r²SCAN+rVV10"}, "bulk_crystal": {"cell": {"a": 5.702, "b": 8.022, "c": 10.89, "alpha": 105.05, "beta": 97.14, "gamma": 99.75}, "sites": [["N", "2i", 0.0028, 0.1993, 0.1983], ["H", "2i", 0.1316, 0.7714, 0.3889], ["H", "2i", 0.1294, 0.9894, 0.595], ["H", "2i", 0.2377, 0.5568, 0.2591], ["H", "2i", 0.264, 0.2579, 0.9419], ["H", "2i", 0.3082, 0.7284, 0.8701], ["H", "2i", 0.3203, 0.5154, 0.6666], ["H", "2i", 0.3143, 0.146, 0.2838], ["H", "2i", 0.3287, 0.3523, 0.4967], ["H", "2i", 0.389, 0.54, 0.1252], ["H", "2i", 0.4719, 0.1478, 0.9332], ["Cd", "1a", 0, 0, 0], ["C", "2i", 0.0013, 0.4377, 0.437], ["C", "2i", 0.1411, 0.7137, 0.1351], ["C", "2i", 0.1704, 0.7075, 0.7864], ["C", "2i", 0.1771, 0.5884, 0.6701], ["C", "2i", 0.1772, 0.2242, 0.2997], ["C", "2i", 0.1833, 0.3409, 0.4191], ["C", "2i", 0.2947, 0.8694, 0.4369], ["C", "2i", 0.2917, 0.9928, 0.5527], ["C", "2i", 0.3254, 0.6315, 0.2006], ["C", "2i", 0.4943, 0.1244, 0.6162], ["O", "2i", 0.0745, 0.3637, 0.8873], ["O", "2i", 0.2274, 0.8539, 0.1075], ["O", "2i", 0.3502, 0.1838, 0.9848], ["O", "2i", 0.4652, 0.2434, 0.7254]], "relaxed_in": "r²SCAN+rVV10", "starting_structure": "a measured one from the Crystallography Open Database"}}, "values": {"exfoliation_energy_meV_per_Å2": 19.1, "exfoliation_energy_meV_per_atom": 41, "layer_band_gap_eV": 1.97, "layer_gap_is_direct": null, "layer_least_direct_gap_eV": 1.98, "layer_least_direct_gap_at": "Γ", "layer_band_gap_hse06_eV": 2.83, "layer_ionisation_energy_eV": 5.35, "layer_electron_affinity_eV": 3.39, "layer_magnetic_order": "none", "layer_thickness_between_outermost_nuclei_Å": 5.66, "layer_strain_when_freed_percent": {"least": -5.4, "greatest": 5.0}, "layer_spacing_in_the_crystal_Å": 4.23, "shortest_contact_between_layers_Å": 1.83}, "ground_state": {"method": "r²SCAN+rVV10", "program": "dft", "energy_above_hull_meV_per_atom": 189, "magnetic_order": "none"}, "notes_on_the_results": {"notes": ["The layer changes its shape when it's freed, with atoms moving by up to 0.7 Å.", "The layer's gap comes out indirect, with its valence top at k = (0, 0.5) and its conduction bottom at Γ, but by under 0.1 eV, too little for the method to settle.", "In HSE06, by the DFT code, at the same positions and without spin–orbit coupling, the layer's gap is 2.83 eV, direct or nearly so. The crystal's gap in HSE06 is 2.63 eV."]}, "run_times": {"this_property": ["r²SCAN+rVV10 single point, 11 runs (51 atoms): from 8 s (42 k-points) to 33 s (6 k-points, cell with vacuum) on 16 vCPUs (AMD EPYC), summing to 2.6 min.", "r²SCAN+rVV10 relaxation in a fixed cell, 11 runs (51 atoms): from 26 s (6 k-points, cell with vacuum, 8 steps) to 1.7 min (6 k-points, cell with vacuum, 18 steps) on 16 vCPUs (AMD EPYC), summing to 11 min.", "r²SCAN+rVV10 single point with band energies, 2 runs (51 atoms, 4 k-points, cell with vacuum): 29 s (bands at 28 k-points) and 45 s (bands at 36 k-points) on 16 vCPUs (AMD EPYC).", "HSE06 single point with band energies, 2 runs (51 atoms): 31 s (24 k-points, bands at 3 k-points) and 40 s (4 k-points, bands at 1 k-point, cell with vacuum) on 32 vCPUs (AMD EPYC).", "Together these used 4.6 vCPU-hours."]}}